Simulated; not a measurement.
{"formula": "Cr2As3", "space_group": "C2/m", "property": "magnetic moments under pressure", "method": {"name": "r²SCAN, from cells of slightly less and more volume with the shape and atoms relaxed, at 0 K", "program": "dft", "known_error": "In our tests of r²SCAN on three strongly magnetic metals, the net moment's fall with pressure was within 12% of the measured one in two of them, but three times too small in YFe₂, and in 29 crystals whose d ln m/d ln V was 1 or more, another meta-GGA found no magnetic order in half, and typically differed by a factor of two in the rest."}, "notes": ["r²SCAN can give V, Cr or Mn moments that are too large, or that the real metal lacks, and may then make it far too soft. In one test, on ten metals in which a third or more of the atoms were of those elements and had at least 1 μB, three bulk moduli were 24 to 43% below the measured ones, and the rest within 18%.", "The remaining notes are on the crystal's structure and ground state.", "r²SCAN puts the magnetic metals Cr, Fe and Co too low in energy beside many of their compounds, so one that has been made can seem unstable, most of all where that element is among its competing phases.", "r²SCAN can give a metal moments that are too large, or that the real one lacks, and can choose the wrong order.", "r²SCAN's large moments on Cr made several metals' volumes over 5% too large in our tests."], "values": {"log_moment_slope_with_log_volume": 0.95, "hydrostatic_bulk_modulus_GPa": 84.3}, "structure": {"cell": {"a": 12.465, "b": 3.616, "c": 9.098, "beta": 122.69}, "sites": [["Cr", "4i", 0.1327, 0, 0.3523], ["Cr", "4i", 0.2466, 0, 0.1384], ["As", "4i", 0.1029, 0, 0.8218], ["As", "4i", 0.3741, 0, 0.4634], ["As", "4i", 0.3947, 0, 0.8641]], "relaxed_in": "r²SCAN", "starting_structure": "a guess, made by putting other elements into another crystal's structure, and relaxing or resizing it with learned potentials"}, "ground_state": {"method": "r²SCAN", "program": "dft", "energy_above_hull_meV_per_atom": 96, "magnetic_order": "antiferromagnetic"}, "notes_on_the_results": {"notes": ["With 2% less and more volume (steps of 0.02 in ln V), and the shape and atoms relaxed, in the same magnetic order, the pressure changes by +1.76 and −1.61 GPa, which is a bulk modulus of 84.3 GPa. Each 1% of volume changes a by 0.31%, b by 0.37% and c by 0.32%, and the angles too.", "The integral of the spin density's size, which is 1.30 μB per atom, changes by −1.93% when squeezed and by +1.88% when stretched, so d ln m/d ln V is 0.95."]}, "run_times": {"this_property": ["r²SCAN relaxation in a fixed cell, 7 runs (20 atoms, 300 k-points, spin-polarised): from 49 s (2 steps) to 5.0 min (4 steps) on 16 vCPUs, summing to 20 min."]}}